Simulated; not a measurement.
{"formula": "Ca2ZrS4", "space_group": "Pbam", "property": "surface energy and band edges", "of": {"face": "(0 1 0)", "terminations": ["S, with Zr at 0.53 Å beneath it as cut", "Ca, with S at 0.24 Å beneath it as cut"]}, "method": {"name": "r²SCAN on a slab, with HSE06 for the band edges that are marked so", "program": "dft", "known_error": "In our tests on ten faces, ionisation energies were on average 0.4 eV off in HSE06 and 0.8 in r²SCAN, and up to 1.1 and 1.7 too low (MgO), and seven faces' affinities 0.3 and 0.4 eV off on average, and up to 0.9 and 1.2; the surface energy is untested."}, "notes": ["The band edges are the crystal's own, and leave out the face's states in the gap, which either side may hold.", "The cut breaks 11.0 Ca–S (2.93 to 3.35 Å) and 3.7 Zr–S (2.54 Å) bonds per nm², for the two new faces together.", "The slab's two sides differ, so its energy and stress are their means, and any pair of numbers is in the order of the terminations.", "The slab is bare and stoichiometric. A learned potential (PET-OMat) chose its cut and starting positions, from which r²SCAN relaxed it, with its middle held. A reconstruction may have been missed.", "The remaining notes are on the crystal's structure and ground state.", "The gap in r²SCAN is typically 20 to 30% too narrow, by our tests."], "values": {"mean_surface_energy_J_per_m2": 0.6, "ionisation_energy_eV": [6.22, 5.62], "electron_affinity_eV": [4.62, 4.01], "ionisation_energy_hse06_eV": [6.56, 5.99], "electron_affinity_hse06_eV": [4.4, 3.82], "filled_surface_states_above_valence_top_eV": 0.19, "mean_tensile_surface_stress_averaged_over_directions_N_per_m": 0.2, "outer_atoms_move_out_from_slab_middle_A": [{"S": 0.04}, {"Ca": -0.44}]}, "structure": {"cell": {"a": 6.999, "b": 11.764, "c": 3.888}, "sites": [["Ca", "4g", 0.0943, 0.3169, 0], ["Zr", "2b", 0, 0, 0.5], ["S", "4g", 0.238, 0.0453, 0], ["S", "4h", 0.1213, 0.7965, 0.5]], "relaxed_in": "r²SCAN", "starting_structure": "a calculated one from the Alexandria database", "slab": {"atoms": 28, "thickness_A": 23.5, "surface_cell": {"a": 3.89, "b": 7.0, "gamma": 90.0}}}, "ground_state": {"method": "r²SCAN", "program": "dft", "energy_above_hull_meV_per_atom": 23, "magnetic_order": "none"}, "notes_on_the_results": {"notes": ["Another cut of this face gives 0.71 J/m².", "The remaining notes are on the crystal's structure and ground state.", "Another structure of this formula, one from our own calculations in space group Cmmm, lies 21 meV per atom below the crystal."]}, "run_times": {"this_property": ["The learned potential PET-OMat, first guess at the structure, which DFT may not use (14 atoms): 10 s on 4 vCPUs (AMD EPYC).", "The learned potential PET-OMat, screening and relaxations of candidate slabs, 3 runs (at most 128 atoms): from 32 s (1 face) to 9.8 min (12 faces) on 16 vCPUs, summing to 12 min.", "r²SCAN relaxation in a fixed cell, 7 runs (cell with vacuum): from 9 s (14 atoms, 15 k-points, 4 steps) to 38 s (84 atoms, 4 k-points, 6 steps) on 16 vCPUs, summing to 2.7 min.", "r²SCAN relaxation in a fixed cell (14 atoms, 15 k-points, cell with vacuum, 5 steps): 20 s on 4 vCPUs (Intel Xeon).", "r²SCAN single point, 6 runs (cell with vacuum): from 12 s (28 atoms, 18 k-points) to 52 s (84 atoms, 6 k-points) on 16 vCPUs, summing to 2.1 min.", "r²SCAN single point, 10 runs: from 10 s (14 atoms, 54 k-points) to 33 s (28 atoms, 12 k-points, cell with vacuum) on 4 vCPUs (Intel Xeon), summing to 3.0 min.", "r²SCAN single point with band energies, 4 runs (cell with vacuum): from 27 s (28 atoms, 18 k-points, bands at 26 k-points) to 2.2 min (42 atoms, 12 k-points, bands at 21 k-points) on 16 vCPUs, summing to 4.3 min.", "r²SCAN single point with band energies, 2 runs (14 atoms, 30 k-points, bands at 1 k-point): 8 s each on 4 vCPUs (Intel Xeon).", "HSE06 single point with band energies (14 atoms, 30 k-points, bands at 1 k-point): 11 s on 16 vCPUs (AMD EPYC).", "HSE06 single point, 4 runs (cell with vacuum): from 14 s (14 atoms, 8 k-points) to 1.9 min (28 atoms, 8 k-points) on 16 vCPUs, summing to 3.2 min.", "Together these used 6.7 vCPU-hours.", "These runs were for 4 cuts of its faces together."]}}